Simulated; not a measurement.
{"formula": "C10H3Cl6NO", "space_group": "P2_1", "property": "electric field gradients and quadrupole couplings", "method": {"name": "r²SCAN+rVV10", "program": "dft", "known_error": "In our tests on 74 crystals, 83 quadrupole couplings of various elements lay typically 10% from the measured ones, and within 25% four times in five, though small ones can be far off."}, "notes": ["The gradients are for atoms at rest. Vzz is the tensor's principal value of largest size. A coupling is the size of eQVzz/h, for the isotope's tabulated quadrupole moment Q (Stone, IAEA, INDC(NDS)-0833, 2021). A site's number counts its element's sites in the structure's order.", "Our tests had no ²H, and no ¹⁴N in a molecule. Where water or a CH₃, NH₃ or NH₄ group turns, a measured coupling is an average, and can be far smaller.", "The remaining notes are on the crystal's structure and ground state.", "In a crystal of molecules, the gap in r²SCAN+rVV10 was typically 35 to 45% narrower than by G₀W₀ in our tests."], "structure": {"cell": {"a": 8.721, "b": 7.666, "c": 9.806, "beta": 98.86}, "sites": [["C", "2a", 0.0038, 0.0232, 0.1012], ["C", "2a", 0.0844, 0.025, 0.986], ["C", "2a", 0.1098, 0.9969, 0.2181], ["C", "2a", 0.2388, 1, 0.0364], ["C", "2a", 0.3107, 0.3783, 0.5927], ["C", "2a", 0.36, 0.5518, 0.6084], ["C", "2a", 0.3975, 0.9488, 0.2628], ["C", "2a", 0.4046, 0.2415, 0.6462], ["C", "2a", 0.4489, 0.7767, 0.281], ["C", "2a", 0.493, 0.0856, 0.3178], ["H", "2a", 0.095, 0.9877, 0.3248], ["H", "2a", 0.2611, 0.6791, 0.1815], ["H", "2a", 0.3644, 0.1081, 0.6338], ["O", "2a", 0.3621, 0.6416, 0.2278], ["N", "2a", 0.2541, 0.9813, 0.1776], ["Cl", "2a", 0.0068, 0.0469, 0.8166], ["Cl", "2a", 0.1288, 0.3296, 0.5064], ["Cl", "2a", 0.1923, 0.5453, 0.9075], ["Cl", "2a", 0.2396, 0.7203, 0.5457], ["Cl", "2a", 0.3933, 0.991, 0.9521], ["Cl", "2a", 0.4284, 0.2942, 0.2875]], "relaxed_in": "r²SCAN+rVV10", "starting_structure": "a measured one from the Crystallography Open Database"}, "values": {"sites": {"C1": {"Vzz_1e21_V_per_m2": 3.01, "asymmetry": 0.3}, "C2": {"Vzz_1e21_V_per_m2": 3.08, "asymmetry": 0.04}, "C3": {"Vzz_1e21_V_per_m2": 2.26, "asymmetry": 0.65}, "C4": {"Vzz_1e21_V_per_m2": 3.01, "asymmetry": 0.41}, "C5": {"Vzz_1e21_V_per_m2": -2.98, "asymmetry": 0.7}, "C6": {"Vzz_1e21_V_per_m2": 3.03, "asymmetry": 0.29}, "C7": {"Vzz_1e21_V_per_m2": 2.54, "asymmetry": 0.17}, "C8": {"Vzz_1e21_V_per_m2": 1.43, "asymmetry": 0.31}, "C9": {"Vzz_1e21_V_per_m2": -3.31, "asymmetry": 0.05}, "C10": {"Vzz_1e21_V_per_m2": -2.61, "asymmetry": 0.62}, "H1": {"Vzz_1e21_V_per_m2": 2.99, "asymmetry": 0.12, "isotope": "2H", "quadrupole_coupling_size_MHz": 0.207, "highest_NQR_line_MHz": 0.161}, "H2": {"Vzz_1e21_V_per_m2": 3.97, "asymmetry": 0.13, "isotope": "2H", "quadrupole_coupling_size_MHz": 0.274, "highest_NQR_line_MHz": 0.214}, "H3": {"Vzz_1e21_V_per_m2": 2.87, "asymmetry": 0.09, "isotope": "2H", "quadrupole_coupling_size_MHz": 0.198, "highest_NQR_line_MHz": 0.153}, "O": {"Vzz_1e21_V_per_m2": 15.5, "asymmetry": 0.74, "isotope": "17O", "quadrupole_coupling_size_MHz": 9.58, "highest_NQR_line_MHz": 2.64}, "N": {"Vzz_1e21_V_per_m2": -7.79, "asymmetry": 0.14, "isotope": "14N", "quadrupole_coupling_size_MHz": 3.85, "highest_NQR_line_MHz": 3.02}, "Cl1": {"Vzz_1e21_V_per_m2": 36.9, "asymmetry": 0.04, "Vzz_axis": "towards a neighbouring C", "isotope": "35Cl", "quadrupole_coupling_size_MHz": 72.9, "highest_NQR_line_MHz": 36.4}, "Cl2": {"Vzz_1e21_V_per_m2": 36.3, "asymmetry": 0.15, "Vzz_axis": "towards a neighbouring C", "isotope": "35Cl", "quadrupole_coupling_size_MHz": 71.8, "highest_NQR_line_MHz": 36.0}, "Cl3": {"Vzz_1e21_V_per_m2": 36.9, "asymmetry": 0.05, "Vzz_axis": "towards a neighbouring C", "isotope": "35Cl", "quadrupole_coupling_size_MHz": 73.0, "highest_NQR_line_MHz": 36.5}, "Cl4": {"Vzz_1e21_V_per_m2": 37.2, "asymmetry": 0.14, "Vzz_axis": "towards a neighbouring C", "isotope": "35Cl", "quadrupole_coupling_size_MHz": 73.5, "highest_NQR_line_MHz": 36.9}, "Cl5": {"Vzz_1e21_V_per_m2": 37.6, "asymmetry": 0.05, "Vzz_axis": "towards a neighbouring C", "isotope": "35Cl", "quadrupole_coupling_size_MHz": 74.4, "highest_NQR_line_MHz": 37.2}, "Cl6": {"Vzz_1e21_V_per_m2": 37.4, "asymmetry": 0.17, "Vzz_axis": "towards a neighbouring C", "isotope": "35Cl", "quadrupole_coupling_size_MHz": 73.9, "highest_NQR_line_MHz": 37.1}}}, "ground_state": {"method": "r²SCAN+rVV10", "program": "dft", "energy_above_hull_meV_per_atom": 225, "magnetic_order": "none"}, "notes_on_the_results": {"notes": ["By Löwdin's projections, Cl4's p orbital along the axis of Vzz holds 1.25 electrons, and the two across it 1.93 each on average; Cl5's p orbital along the axis of Vzz holds 1.23 electrons, and the two across it 1.92 each on average; Cl6's p orbital along the axis of Vzz holds 1.22 electrons, and the two across it 1.92 each on average. These counts move charge from anions to cations, so they compare only between sites with like neighbours, and to about 0.03 electron. In our tests such counts followed large changes of a gradient, but not always those of about 10%."]}, "run_times": {"this_property": ["r²SCAN+rVV10 single point with electric field gradients (42 atoms, 60 k-points): 30 s on 16 vCPUs (Intel Xeon).", "r²SCAN+rVV10 single point (42 atoms, 60 k-points): 26 s on 16 vCPUs (AMD EPYC).", "Together these used 15 vCPU-minutes."]}}